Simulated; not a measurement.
{"material": "amorphous SiO₂/largely crystalline HfO₂ with an oxide layer of 75% Lu and 25% P", "family": "dipole layers between amorphous silica and largely crystalline hafnia", "design": {"dopant": "Lu", "codopant": "P", "share": 25}, "added_cations_1e14_per_cm2": {"Lu": 5.44, "P": 1.81}, "method": "Learned potentials made this structure. NEP89 quenched the two films, and PET-MAD relaxed them, and then, with every mass set to 25 u, melted the middle of the stack at 5000 K, held it at 3200 K for 4.5 ps, cooled it to 1400 K in 9 ps and then to 100 K, and relaxed it. r²SCAN at 500 eV (PAW, Γ point, dipole correction) then relaxed it for up to 12 steps, towards 0.12 eV/Å. Atoms tagged 0 stayed where the potentials put them, and those tagged 2 moved as one body. The undoped stacks' and crystalline oxides' values were calculated beforehand in the DFT code, with the same PAW files. A threshold shift is the vacuum step of a blank, which is the same stack with a layer of HfO₂, less this stack's. In trials with P alone, no chain of bonds joined the silica to the hafnia in 3 of 16 cells. The shift of such a cell is that of two separate faces with the oxide between them, and not of a bonded gate stack.", "check_against_measurements": "This method missed its check: for six elements, differences between mean shifts were 0.32 V off, where 0.25 was allowed and predicting no change gives 0.44. That supports a large change's direction, and not its size. The other quantities are unchecked. No measured shift was compared for Lu. No measured shift was compared for P.", "limits": "There is no silicon channel, gate metal or fixed charge, and the layer was put at the interface by hand. The potentials have no explicit long-range electrostatics. PET-MAD's energies favour large dipoles more than r²SCAN's do, so it probably exaggerates differences between layers. The slab's free faces can set its gap. The melt's height is fixed by an assumed volume for each oxide, which the added thickness mostly repeats.", "note": "This is one small glass. Its step scatters from glass to glass by 0.6 to 1.2 V, depending on the layer, so only the mean of many is a prediction. A state's shares are as the DFT code divides it among the atoms, and another division would give other shares.", "zero_of_the_shifts": "The blank only adds HfO₂ to HfO₂, which should shift nothing, yet its vacuum step lies 0.26 ± 0.05 V from that of the stack with no layer, for an unknown cause. So the zero of these shifts is unsure by about that much, and those from the blank were mostly more negative than the measured ones.", "threshold_shift_of_all_cells_V": {"mean": -0.301, "standard_error": 0.088, "cells": 125, "mean_from_the_stack_with_no_layer": -0.046}, "r2SCAN": {"vacuum_step_hafnia_less_silica_eV": -2.634, "slab_gap_eV": 3.608, "highest_filled_state_shares": {"O": 0.94, "Si": 0.02, "Hf": 0.0, "Lu": 0.04, "P": 0.0}, "lowest_empty_state_shares": {"O": 0.39, "Si": 0.0, "Hf": 0.6, "Lu": 0.01, "P": 0.0}, "threshold_shift_V": 0.989, "largest_force_left_eV_per_angstrom": 0.083, "dopants": {"Lu": {"effective_coordination_number": 5.01, "oxygen_bond_angstrom": 2.21, "share_of_its_oxygens_on_Si": 0.19, "share_of_its_oxygens_on_Hf": 0.62}, "P": {"effective_coordination_number": 3.91, "oxygen_bond_angstrom": 1.542, "share_of_its_oxygens_on_Si": 0.0, "share_of_its_oxygens_on_Hf": 0.38}}, "Si_O_Si_bridges": 45, "oxygens_on_one_Si": 6, "O_O_bonds": 0}, "structure_from_the_learned_potentials": {"cell_angstrom": [10.5, 10.5, 29.0], "elements": "O O O O O O Si Si Si O O O Si O Si Si Si Si O O O O O Si O O O Si O O Si O O O Si O O O Si O O Si O O O O O Si Si O Si O O O O O Si O O Si O Si O Si Si Si O O Si O O O O Hf Hf O Hf Hf O O Hf O O O Hf O O O O O O O Hf O Hf O O O O O Hf Hf O O O Hf Hf Hf O Hf O Hf O O O Hf O Hf O O O O O Hf O O O O O Hf O O Hf O Hf O O O Hf O O Hf Hf O O O O O O Lu P O P O Lu Lu O Lu O O O O O O Lu Lu", "tags": "1100110000001101000110000111010110110110110000010000101110000101010101111222211212222121212221212122212221121111211212122121111222121111111122121111111111111111111111", "positions_angstrom": [[8.942, 6.772, 12.462], [2.928, 5.104, 10.346], [2.245, 6.961, 5.836], [9.739, 0.756, 5.049], [1.449, 0.752, 10.976], [7.575, 10.365, 9.718], [4.377, 3.445, 6.617], [8.325, 4.834, 6.397], [2.793, 5.748, 6.764], [3.972, 4.904, 5.985], [1.731, 2.239, 8.687], [9.006, 8.667, 5.377], [4.725, 0.142, 12.046], [3.909, 9.313, 12.434], [6.05, 4.673, 8.625], [8.622, 0.797, 10.6], [5.438, 9.182, 6.453], [8.047, 7.608, 6.174], [8.058, 1.578, 6.82], [0.991, 3.292, 10.865], [3.445, 7.638, 10.453], [2.16, 9.079, 7.586], [0.265, 2.458, 6.626], [9.608, 6.411, 8.408], [4.755, 3.789, 8.177], [7.002, 3.925, 9.707], [1.473, 8.728, 12.019], [0.613, 9.858, 11.199], [3.973, 8.956, 5.778], [8.788, 4.282, 11.672], [6.451, 1.424, 6.698], [9.786, 1.574, 9.711], [2.788, 3.91, 12.649], [10.213, 9.863, 7.256], [9.596, 5.684, 11.505], [0.707, 5.567, 11.844], [1.187, 9.284, 5.179], [5.376, 5.931, 9.454], [3.099, 2.479, 13.448], [9.506, 5.06, 7.51], [9.438, 6.111, 9.951], [1.862, 4.517, 11.42], [5.422, 9.258, 8.096], [1.712, 4.614, 7.236], [3.032, 2.526, 6.503], [6.487, 8.022, 6.047], [5.645, 2.652, 5.985], [3.78, 6.296, 9.608], [9.346, 2.083, 5.96], [3.34, 6.514, 8.076], [2.411, 8.58, 6.05], [6.914, 4.845, 7.244], [6.056, 0.092, 12.987], [8.411, 7.38, 7.783], [9.561, 10.324, 11.606], [4.765, 9.419, 15.426], [0.852, 1.94, 10.022], [0.404, 7.352, 8.18], [8.251, 6.157, 5.46], [1.647, 2.975, 7.258], [6.047, 0.08, 5.894], [3.03, 8.027, 11.999], [5.942, 1.275, 8.23], [7.358, 3.583, 11.278], [10.173, 9.781, 5.635], [6.012, 10.435, 9.15], [8.738, 3.546, 5.476], [5.071, 0.097, 10.458], [0.667, 8.96, 8.2], [4.212, 3.026, 14.498], [0.43, 9.322, 9.707], [3.814, 1.435, 12.436], [5.432, 6.948, 20.435], [2.083, 4.507, 22.419], [9.08, 4.501, 22.425], [0.331, 0.366, 22.127], [0.337, 7.09, 23.52], [8.314, 1.74, 17.015], [1.906, 4.515, 20.377], [7.334, 5.616, 22.14], [7.382, 7.008, 20.124], [7.334, 0.367, 22.134], [5.586, 5.947, 23.951], [0.316, 3.087, 21.936], [3.833, 1.838, 23.52], [9.298, 4.115, 20.194], [2.081, 0.698, 23.937], [1.783, 1.915, 14.219], [5.58, 3.135, 23.904], [2.326, 9.577, 20.329], [2.092, 8.39, 23.883], [3.85, 8.34, 21.931], [0.328, 1.839, 23.519], [4.648, 6.512, 18.019], [3.841, 7.093, 23.519], [8.092, 10.306, 17.458], [9.087, 8.388, 23.897], [4.411, 1.942, 18.678], [2.087, 5.951, 23.943], [2.075, 3.137, 23.886], [5.587, 9.752, 22.415], [0.405, 5.705, 19.628], [9.083, 0.692, 23.945], [3.836, 0.367, 22.125], [5.591, 8.389, 23.895], [7.353, 3.59, 19.598], [9.654, 9.197, 16.271], [5.586, 4.502, 22.428], [8.104, 1.694, 19.198], [3.595, 3.428, 19.808], [9.097, 9.8, 20.323], [7.352, 10.118, 19.38], [5.578, 0.692, 23.942], [9.518, 7.014, 20.16], [1.82, 7.185, 19.621], [7.33, 1.839, 23.527], [5.518, 4.054, 20.282], [9.082, 9.752, 22.418], [9.488, 0.766, 15.588], [9.09, 5.945, 23.949], [3.841, 3.088, 21.938], [8.613, 5.332, 16.035], [3.838, 5.614, 22.135], [2.807, 0.497, 18.775], [5.515, 9.761, 20.217], [6.175, 4.116, 12.247], [1.103, 9.802, 15.825], [9.074, 3.136, 23.902], [7.329, 3.085, 21.942], [2.085, 9.756, 22.411], [10.205, 8.411, 17.932], [0.333, 5.613, 22.134], [3.908, 8.019, 19.807], [4.636, 4.67, 16.387], [0.389, 8.836, 19.698], [7.25, 8.285, 18.707], [0.012, 5.597, 17.693], [2.741, 1.276, 16.848], [0.937, 1.387, 15.922], [3.513, 9.147, 18.089], [0.331, 8.338, 21.934], [7.339, 7.092, 23.526], [6.427, 10.119, 14.836], [7.34, 8.337, 21.936], [6.531, 1.356, 15.829], [2.147, 2.007, 19.949], [7.974, 8.782, 15.058], [3.432, 6.786, 12.953], [7.428, 5.464, 18.882], [0.006, 2.051, 19.722], [3.682, 5.602, 17.226], [10.135, 7.117, 15.607], [10.17, 5.62, 16.181], [2.801, 6.488, 16.362], [2.975, 8.65, 16.11], [8.199, 6.782, 14.327], [10.222, 2.385, 17.483], [6.627, 5.459, 16.887], [0.461, 4.654, 15.392], [6.283, 6.037, 14.763], [0.754, 0.214, 18.735], [7.722, 1.956, 11.324], [2.984, 4.576, 18.131], [6.913, 3.326, 17.527], [4.798, 5.087, 13.516], [4.747, 2.411, 16.522]]}, "structure_after_r2SCAN": {"cell_angstrom": [10.5, 10.5, 29.0], "elements": "O O O O O O Si Si Si O O O Si O Si Si Si Si O O O O O Si O O O Si O O Si O O O Si O O O Si O O Si O O O O O Si Si O Si O O O O O Si O O Si O Si O Si Si Si O O Si O O O O Hf Hf O Hf Hf O O Hf O O O Hf O O O O O O O Hf O Hf O O O O O Hf Hf O O O Hf Hf Hf O Hf O Hf O O O Hf O Hf O O O O O Hf O O O O O Hf O O Hf O Hf O O O Hf O O Hf Hf O O O O O O Lu P O P O Lu Lu O Lu O O O O O O Lu Lu", "tags": "1100110000001101000110000111010110110110110000010000101110000101010101111222211212222121212221212122212221121111211212122121111222121111111122121111111111111111111111", "positions_angstrom": [[9.026, 6.963, 12.285], [2.903, 5.169, 10.283], [2.245, 6.961, 5.836], [9.739, 0.756, 5.049], [1.434, 0.774, 10.962], [7.559, 10.408, 9.747], [4.377, 3.445, 6.617], [8.325, 4.834, 6.397], [2.793, 5.748, 6.764], [3.972, 4.904, 5.985], [1.731, 2.239, 8.687], [9.006, 8.667, 5.377], [4.691, 0.227, 11.966], [3.857, 9.435, 12.446], [6.05, 4.673, 8.625], [8.614, 0.849, 10.604], [5.438, 9.182, 6.453], [8.047, 7.608, 6.174], [8.058, 1.578, 6.82], [1.002, 3.325, 10.859], [3.486, 7.686, 10.464], [2.16, 9.079, 7.586], [0.265, 2.458, 6.626], [9.608, 6.411, 8.408], [4.755, 3.789, 8.177], [7.019, 3.955, 9.716], [1.456, 8.77, 12.009], [0.589, 9.892, 11.183], [3.973, 8.956, 5.778], [8.773, 4.374, 11.755], [6.451, 1.424, 6.698], [9.777, 1.616, 9.71], [2.849, 4.055, 12.563], [10.213, 9.863, 7.256], [9.616, 5.734, 11.477], [0.718, 5.621, 11.818], [1.187, 9.284, 5.179], [5.386, 5.946, 9.45], [3.149, 2.608, 13.296], [9.506, 5.06, 7.51], [9.434, 6.034, 9.915], [1.86, 4.581, 11.36], [5.422, 9.258, 8.096], [1.712, 4.614, 7.236], [3.032, 2.526, 6.503], [6.487, 8.022, 6.047], [5.645, 2.652, 5.985], [3.799, 6.344, 9.596], [9.346, 2.083, 5.96], [3.34, 6.514, 8.076], [2.411, 8.58, 6.05], [6.914, 4.845, 7.244], [6.046, 0.237, 12.868], [8.411, 7.38, 7.783], [9.548, 10.368, 11.609], [4.885, 9.686, 15.346], [0.846, 1.97, 10.018], [0.404, 7.352, 8.18], [8.251, 6.157, 5.46], [1.647, 2.975, 7.258], [6.047, 0.08, 5.894], [3.022, 8.119, 11.983], [5.942, 1.275, 8.23], [7.373, 3.644, 11.291], [10.173, 9.781, 5.635], [6.012, 10.436, 9.134], [8.738, 3.546, 5.476], [5.018, 0.081, 10.396], [0.667, 8.96, 8.2], [4.277, 3.097, 14.345], [0.405, 9.337, 9.701], [3.805, 1.554, 12.27], [5.481, 7.309, 20.148], [2.158, 4.877, 22.161], [9.155, 4.871, 22.167], [0.406, 0.736, 21.869], [0.411, 7.46, 23.262], [8.373, 2.088, 16.765], [2.01, 4.878, 20.101], [7.409, 5.986, 21.882], [7.44, 7.378, 19.863], [7.409, 0.737, 21.876], [5.66, 6.317, 23.693], [0.39, 3.457, 21.678], [3.907, 2.208, 23.262], [9.365, 4.486, 19.956], [2.156, 1.068, 23.679], [1.805, 2.104, 14.043], [5.655, 3.505, 23.646], [2.398, 9.93, 20.089], [2.166, 8.76, 23.625], [3.925, 8.71, 21.674], [0.402, 2.209, 23.261], [4.782, 6.761, 17.68], [3.916, 7.463, 23.262], [8.174, 10.664, 17.236], [9.162, 8.758, 23.639], [4.532, 2.211, 18.516], [2.162, 6.321, 23.685], [2.149, 3.507, 23.628], [5.661, 10.122, 22.158], [0.443, 6.042, 19.412], [9.158, 1.062, 23.687], [3.91, 0.737, 21.867], [5.666, 8.759, 23.637], [7.411, 3.965, 19.34], [9.735, 9.522, 16.053], [5.661, 4.872, 22.17], [8.152, 2.066, 18.945], [3.674, 3.729, 19.57], [9.188, 10.209, 20.069], [7.417, 10.506, 19.144], [5.652, 1.062, 23.685], [9.573, 7.378, 19.935], [1.875, 7.53, 19.407], [7.405, 2.209, 23.269], [5.589, 4.412, 20.038], [9.157, 10.122, 22.16], [9.559, 1.097, 15.385], [9.164, 6.315, 23.691], [3.915, 3.458, 21.681], [8.712, 5.686, 15.864], [3.913, 5.984, 21.877], [2.932, 0.813, 18.537], [5.581, 10.144, 19.979], [6.179, 4.167, 12.243], [1.183, 10.112, 15.633], [9.148, 3.506, 23.645], [7.403, 3.455, 21.684], [2.159, 10.126, 22.154], [10.239, 8.72, 17.716], [0.407, 5.983, 21.876], [3.914, 8.338, 19.568], [4.665, 5.022, 15.936], [0.451, 9.186, 19.442], [7.328, 8.672, 18.475], [0.139, 5.932, 17.475], [2.84, 1.617, 16.655], [1.008, 1.678, 15.771], [3.543, 9.431, 17.846], [0.405, 8.708, 21.676], [7.413, 7.462, 23.268], [6.508, 10.405, 14.708], [7.415, 8.707, 21.679], [6.591, 1.672, 15.651], [2.218, 2.329, 19.703], [8.061, 9.096, 14.877], [3.436, 6.929, 12.987], [7.502, 5.829, 18.635], [0.08, 2.347, 19.461], [3.777, 5.882, 16.914], [10.253, 7.45, 15.392], [10.275, 5.955, 15.963], [2.797, 6.772, 16.191], [3.032, 8.919, 15.836], [8.298, 7.106, 14.128], [10.284, 2.727, 17.285], [6.682, 5.798, 16.626], [0.544, 4.975, 15.177], [6.401, 6.335, 14.522], [0.85, 0.54, 18.442], [7.754, 2.024, 11.349], [3.208, 4.767, 17.811], [6.914, 3.688, 17.288], [4.834, 5.246, 13.464], [4.834, 2.742, 16.352]]}, "run_times": ["melt and quench of 2 cells with the learned potential PET-MAD, 64 runs (166 atoms): 4,031 to 7,036 s each on 4 vCPUs (AMD EPYC).", "r²SCAN relaxation, 126 runs (166 atoms): 109 to 1,159 s each on 16 vCPUs (AMD EPYC, Intel Xeon).", "HSE06 single point, 4 runs (166 atoms): 487 to 1,197 s each on 16 vCPUs (AMD EPYC, Intel Xeon)."]}